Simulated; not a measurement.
{"formula": "C20H16N2O8", "space_group": "P-1", "property": "relaxed structure and formation energy", "method": {"name": "r²SCAN+rVV10", "program": "dft", "known_error": "On molecular and organic crystals with hydrogen in our tests, none with a Hubbard U, it put 14 formation energies 0.1 eV per atom below their measured enthalpies, and made volumes 5% too small, on average. Its competing phases and elements may have used any of our builds. Put on one zero, their energies agreed within 0.13 meV per atom in nine of ten, but about one magnetic run in fifty ended in another state."}, "notes": ["The hull is built from a list of measured and predicted phases of these elements, in the same method. Most of those were relaxed by a learned potential and then loosely by DFT, which in a few left the potential's cell as it was.", "The formation energy leaves out zero-point energy, which matters with so much hydrogen.", "The cohesive energy is relative to free atoms, and not to free molecules.", "An organic compound can lie far above the hull and still keep, since its bonds change only over high barriers.", "The groups are judged by their atoms' distances, and leave out bonds to metals.", "A label such as C1 counts that element's sites, in the structure's order.", "The formation energy is relative to graphite, H₂ molecules, O₂ molecules and N₂ molecules.", "Our list of phases has no other structure of this formula, so none was compared.", "In a crystal of molecules, the gap in r²SCAN+rVV10 was typically 35 to 45% narrower than by G₀W₀ in our tests."], "structure": {"cell": {"a": 5.381, "b": 6.59, "c": 12.665, "alpha": 95.35, "beta": 98.98, "gamma": 101.59}, "sites": [["C", "2i", 0.012, 0.1942, 0.0852], ["C", "2i", 0.0459, 0.0696, 0.1608], ["C", "2i", 0.0924, 0.4657, 0.6914], ["C", "2i", 0.1102, 0.1478, 0.5857], ["C", "2i", 0.1241, 0.8425, 0.4844], ["C", "2i", 0.1432, 0.5283, 0.3753], ["C", "2i", 0.2165, 0.3076, 0.6733], ["C", "2i", 0.2287, 0.3258, 0.0488], ["C", "2i", 0.2484, 0.6772, 0.4617], ["C", "2i", 0.2975, 0.0275, 0.2102], ["H", "2i", 0.1229, 1.0192, 0.8141], ["H", "2i", 0.1808, 0.8022, 0.9542], ["H", "2i", 0.1747, 0.5886, 0.7578], ["H", "2i", 0.2378, 0.4022, 0.3568], ["H", "2i", 0.3282, 0.4662, 0.9314], ["H", "2i", 0.3935, 0.2997, 0.7254], ["H", "2i", 0.4266, 0.6736, 0.5141], ["H", "2i", 0.5146, 0.0429, 0.3513], ["O", "2i", 0.1712, 0.375, 0.9514], ["O", "2i", 0.3492, 0.0825, 0.316], ["O", "2i", 0.4441, 0.3851, 0.1061], ["O", "2i", 0.4295, 0.9408, 0.1597], ["N", "2i", 0.2273, 0.9897, 0.5685]], "relaxed_in": "r²SCAN+rVV10", "before_relaxation": {"source": "a measured one from the Crystallography Open Database", "space_group": "P-1", "cell": {"a": 5.513, "b": 6.733, "c": 13.026, "alpha": 95.32, "beta": 99.39, "gamma": 100.24}, "sites": [["C", "2i", 0.0332, 0.2039, 0.0877], ["C", "2i", 0.0662, 0.0824, 0.1606], ["C", "2i", 0.0835, 0.4503, 0.6874], ["C", "2i", 0.1045, 0.1418, 0.584], ["C", "2i", 0.1229, 0.8454, 0.4846], ["C", "2i", 0.1447, 0.5395, 0.3786], ["C", "2i", 0.2039, 0.2961, 0.6699], ["C", "2i", 0.2389, 0.3306, 0.0509], ["C", "2i", 0.2442, 0.6812, 0.4622], ["C", "2i", 0.3124, 0.0416, 0.2107], ["H", "2i", 0.0761, 0.9832, 0.8175], ["H", "2i", 0.1303, 0.7905, 0.942], ["H", "2i", 0.1511, 0.5515, 0.7434], ["H", "2i", 0.2267, 0.4337, 0.3641], ["H", "2i", 0.3324, 0.4593, 0.9341], ["H", "2i", 0.3523, 0.2909, 0.7143], ["H", "2i", 0.3926, 0.6715, 0.5053], ["H", "2i", 0.4981, 0.0559, 0.3432], ["O", "2i", 0.1864, 0.368, 0.9549], ["O", "2i", 0.3536, 0.0872, 0.313], ["O", "2i", 0.4439, 0.3968, 0.1078], ["O", "2i", 0.4483, 0.9651, 0.1636], ["N", "2i", 0.2222, 0.9867, 0.5673]]}}, "values": {"formation_energy_eV_per_atom": -0.344, "energy_above_hull_meV_per_atom": 232, "cohesive_energy_eV_per_atom": 5.21, "band_gap_eV": 2.04, "gap_is_direct": false, "least_direct_gap_eV": 2.16, "density_g_per_cm3": 1.59, "volume_Å3_per_atom": 9.37, "magnetic_order": "none", "covalent_groups_of_non_metals_per_formula_unit": {"C4H4O4": 2, "C12H8N2": 1}, "dimensions_of_bonding": 0, "is_polar": false, "nearest_neighbours_Å": {"H–O": 1.01, "C–H": 1.08, "C–O": 1.22, "C–N": 1.34}, "neighbours": {"C1, C2, C3, C6, C7 and C9": "1 H at 1.08 to 1.09 Å and 2 C at 1.33 to 1.49 Å (C–C–C 120 to 126°)", "C4 and C5": "1 N at 1.34 Å and 2 C at 1.42 to 1.44 Å", "C8 and C10": "2 O at 1.22 to 1.33 Å (124 to 125° apart) and 1 C at 1.47 to 1.49 Å", "H1, H2, H3, H4, H6 and H7": "1 C at 1.08 to 1.09 Å", "H5": "1 O at 1.01 Å, facing 1 O at 1.57 Å (O–H···O 175°)", "H8": "1 O at 1.02 Å, facing 1 N at 1.65 Å (O–H···N 168°)", "O1 and O2": "1 H at 1.01 to 1.02 Å and 1 C at 1.31 to 1.33 Å", "O3 and O4": "1 C at 1.22 to 1.23 Å", "N": "2 C at 1.34 Å (119° apart)"}, "lowest_mixture_of_other_formulas": [{"formula": "(NH4)4(CO3)(HCO3)2·H2O", "space_group": "Fmm2", "share_of_atoms": 0.402, "formation_energy_eV_per_atom": -0.915, "structure_is_from": "the Materials Project"}, {"formula": "C", "share_of_atoms": 0.402}, {"formula": "H2O", "space_group": "R-3", "share_of_atoms": 0.196, "formation_energy_eV_per_atom": -1.067, "structure_is_from": "the Materials Project"}], "energy_above_that_mixture_meV_per_atom": 232}, "measured": ["Measured at 295 K: a = 5.513 Å, b = 6.733 Å, c = 13.026 Å, α = 95.32°, β = 99.39° and γ = 100.24° (Batchelor et al., Journal of Materials Chemistry, 2000; COD 7204919). The relaxed volume is 7.5% smaller. In the measured cell, the relaxed fractional coordinates put every atom but H within 0.18 Å of its measured place, and every H within 0.34 Å. A measured place of H is often rough, above all where it was found with X-rays, which hardly see H and put it too near the atom that it is bonded to.", "Measured: volume 10.12 Å³/atom (295 K, diffraction)."], "notes_on_the_results": {"notes": ["DFT reaches this structure both by itself and after a learned potential has taken the relaxation's first steps. No distortion of lower symmetry was looked for, except any that an order of spins or orbitals brings, so the crystal may be unstable against one.", "Its volume ends 7% smaller than in the measured structure from which it began. The calculation leaves out thermal and zero-point expansion.", "The strongest bonds, judged by their lengths, form separate C₁₂H₈N₂ and C₄H₄O₄ groups, and the shortest contact between those is H–O at 1.57 Å. That joins two of one kind of part, and not parts of different kinds. Between atoms other than H it is O–O at 2.58 Å.", "No moments survive from a start with parallel spins.", "The band gap is indirect, from the zone-boundary point k = (0.5, −0.5, 0) to the zone-boundary point k = (0, 0, 0.5). The least direct gap lies at Γ. Here k is in the reciprocal axes of the conventional cell."]}, "run_times": {"relaxation_and_ground_state": ["The learned potential PET-MAD, first guess at the structure, which DFT may not use (46 atoms): 44 s on 4 vCPUs (AMD EPYC).", "r²SCAN+rVV10 single point, 2 runs (46 atoms, 24 k-points, spin-polarised): 9 to 10 s each on 16 vCPUs (AMD EPYC).", "r²SCAN+rVV10 relaxation, 5 runs (46 atoms): from 8 s (24 k-points, 2 steps) to 35 s (24 k-points, 14 steps) on 16 vCPUs (AMD EPYC), summing to 92 s.", "r²SCAN+rVV10 single point with band energies, 2 runs (46 atoms, 24 k-points): 11 s (bands at 36 k-points) and 19 s (bands at 108 k-points) on 16 vCPUs (AMD EPYC).", "Together these used 41 vCPU-minutes."]}}